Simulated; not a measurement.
{"formula": "NiPd2Au", "space_group": "P4/mmm", "property": "magnetocrystalline anisotropy and orbital moments", "method": {"name": "r²SCAN with spin–orbit coupling, in the projected form, by second variation, summed by tetrahedra", "program": "dft", "known_error": "On 20 ferromagnetic metals in our tests, given their measured structures and orders, it had the measured easy direction for 16 and the anisotropy constant within a factor of two for 10, but another order can reverse its sign. r²SCAN has no unique form for spins that can tilt. On 60 random magnets with small cells, in the DFT code but with smearing, older PAW data and coarser k-meshes, the spin–orbit part in its multicollinear form, which we trust less, differed from the projected form's by a median of 21%, and had the other sign for 6. In the projected form, second variation came within 10% of self-consistent runs for 56 of the 58 of those that had both."}, "notes": ["With so heavy an element, second variation can be a third off a self-consistent result.", "The anisotropy is for 0 K, and includes the dipolar energy. We haven't tested the orbital moments against measurements.", "The remaining notes are on the crystal's structure and ground state.", "r²SCAN can give a metal moments that are too large, or that the real one lacks, and can choose the wrong order."], "caution": "The crystal's structure or ground state is in some doubt; see the notes after the results.", "values": {"anisotropy_constant_MJ_per_m3": 1.12, "anisotropy_energy_meV_per_magnetic_atom": 0.41, "easy_axis": "c", "hard_axis": "a", "direction_is_clear_of_the_k_point_error": true, "orbital_moments_μB": {"spins along c": {"Ni": 0.099, "Pd": 0.005}, "spins along b": {"Ni": 0.081, "Pd": 0.006}}}, "structure": {"cell": {"a": 3.878, "c": 3.907}, "sites": [["Ni", "1a", 0, 0, 0], ["Pd", "2e", 0, 0.5, 0.5], ["Au", "1c", 0.5, 0.5, 0]], "relaxed_in": "r²SCAN", "starting_structure": "a calculated one from the Alexandria database"}, "ground_state": {"method": "r²SCAN", "program": "dft", "energy_above_hull_meV_per_atom": 76, "magnetic_order": "antiferromagnetic"}, "notes_on_the_results": {"notes": ["In the calculated order, spins are opposed in half of the Ni–Ni pairs at 3.88 Å and in none at 3.91 Å. The real crystal's pattern can be another.", "Spin–orbit coupling is added to the collinear state by second variation. In r²SCAN the spin moments within atomic spheres are Ni ±1.03; Pd ±0.05 and 0.00 μB.", "The easiest direction is c. Spins along b cost 0.41 meV per magnetic atom more, and along a, the hardest, 0.82. The barrier between the first two is K = 1.12 MJ/m³, to within about 0.05 from the k-points and how they are summed. The order has less symmetry than the crystal, and this is for the domain whose spins are reversed by the shortest step along b and kept by that along a.", "In meV per magnetic atom, the energy along b less that along c is made of +0.369 from spin–orbit coupling in second variation with smearing, +0.035 from removing the smearing and +0.007 from the dipolar fields between the atoms (without a sample's shape). Half the change in each element's spin–orbit energy is Ni +0.187, Pd +0.278, Au −0.049. That splits what two elements cause together equally between them, and would add up to the first part if second order were exact.", "Orbital moments are means over a site's atoms, projected on orthogonalised (Löwdin) atomic orbitals, in second variation, and positive where parallel to the atom's spin.", "The dipolar part is summed over the spin density of the run without spin–orbit coupling. It leaves out each atom's field on itself, taking an atom to be all the points that lie nearest to it.", "In its projected form, r²SCAN sees the spin density only along the direction that is being tested, so a tilt of the spins away from that direction has no exchange field.", "By the DFT code's own check, the state without spin–orbit coupling may be unstable. No lower one was sought, and it could have another anisotropy.", "The finest k-mesh has 13,230 points. The directions' energies are summed on it by tetrahedra, which have no smearing but converge more slowly with the k-mesh. The density, the spin and orbital moments and the elements' shares have a Gaussian smearing of 0.1 eV. The PAW data and the cutoff, of 528 eV, are the defaults of the DFT code.", "The remaining notes are on the crystal's structure and ground state.", "A non-collinear magnetic order, of which none was calculated, is likely to be lower."]}, "run_times": {"this_property": ["r²SCAN single point (8 atoms, 490 k-points, spin-polarised): 25 s on 8 vCPUs (Intel Xeon).", "NumPy and SciPy, dipolar sum over the spin density: 2 s on 8 vCPUs (Intel Xeon).", "r²SCAN single point with force-theorem magnetic anisotropy, continued from the converged state, 2 runs (8 atoms, 490 k-points, spin-polarised): 3.2 min (3,920-point k-mesh for the non-self-consistent bands) and 6.0 min (13,230-point k-mesh for the non-self-consistent bands) on 8 vCPUs (Intel Xeon).", "Together these used 77 vCPU-minutes."]}}